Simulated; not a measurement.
{"material": "amorphous Ni₃₆Ir₂₈Al₂₀P₁₆", "nominal_atomic_percent": {"Al": 20.0, "Ir": 28.0, "Ni": 36.0, "P": 16.0}, "how_its_cells_were_made": "The learned potential PET-MAD-S 1.6 cooled 6 melts of about 100 atoms (starting temperature 2000 to 2200 K) at 22 to 24 K/ps, with its pressure corrected to DFT's, to 45% of their starting temperature, and then to 300 K in a few ps. VASP, in r²SCAN at one k-point, without spin, then relaxed each glass's atoms and volume at 0 K. So fast a quench leaves more disorder than a real glass has, and the composition may really crystallise or unmix.", "cell": "Number 6 of 6. One cell's values scatter about the glass's.", "atoms_in_the_cell": {"Al": 20, "Ir": 28, "Ni": 36, "P": 16}, "structure": {"method": "A learned potential's quench, relaxed in r²SCAN by VASP.", "cubic_cell_side_angstrom": 10.886, "positions_angstrom": {"Al": [[6.47, 0.77, 5.23], [3.29, 2.84, 8.08], [3.05, 10.54, 10.38], [10.07, 9.72, 4.93], [4.29, 4.49, 10.69], [0.64, 6.75, 10.83], [4.85, 0.51, 7.73], [8.49, 5.66, 4.87], [3.1, 10.3, 5.34], [9.8, 2.72, 8.85], [2.67, 4.17, 5.33], [5.58, 0.29, 1.71], [3.38, 1.55, 3.83], [0.01, 1.1, 6.5], [6.35, 8.29, 10.6], [7.12, 4.74, 10.32], [9.56, 3.35, 5.93], [7.73, 1.78, 2.63], [3.1, 6.78, 9.85], [10.4, 1.9, 2.38]], "Ir": [[6.5, 7.98, 2.48], [2.51, 5.73, 1.18], [10.47, 9.77, 7.59], [8.68, 3.52, 1.1], [1.49, 8.68, 9.34], [4.23, 2.23, 1.03], [7.22, 3.44, 4.87], [2.35, 1.75, 6.03], [0.89, 3.83, 7.11], [2.52, 10.58, 7.71], [4.39, 8.89, 9.0], [9.58, 5.01, 9.9], [8.02, 4.88, 7.43], [4.98, 2.54, 6.11], [10.58, 5.2, 1.65], [4.86, 10.21, 3.76], [5.36, 6.23, 9.2], [8.46, 1.04, 7.41], [7.64, 10.17, 0.94], [9.14, 1.22, 4.57], [9.94, 7.19, 6.18], [1.26, 1.66, 9.08], [7.86, 7.09, 9.15], [6.16, 4.02, 1.69], [1.95, 4.43, 9.61], [0.96, 0.32, 4.03], [4.86, 5.3, 4.98], [9.4, 1.09, 0.04]], "Ni": [[2.26, 8.76, 3.53], [9.2, 7.14, 0.42], [0.61, 2.82, 4.48], [4.42, 7.75, 4.36], [3.54, 5.17, 7.56], [0.32, 5.21, 4.76], [9.74, 10.35, 2.56], [1.28, 8.95, 5.86], [5.08, 6.44, 1.03], [5.31, 9.51, 6.36], [7.95, 9.8, 5.95], [8.14, 5.81, 2.43], [8.89, 9.49, 9.7], [2.5, 6.13, 3.64], [10.63, 9.24, 0.47], [5.63, 3.77, 8.41], [5.61, 0.03, 10.12], [1.84, 2.38, 2.21], [6.78, 9.64, 8.33], [6.92, 1.87, 0.2], [7.5, 10.28, 3.52], [3.72, 3.98, 2.91], [0.99, 0.62, 0.65], [0.12, 3.16, 0.17], [2.98, 10.82, 1.98], [2.15, 8.51, 0.98], [10.28, 7.37, 8.92], [4.65, 7.31, 6.83], [9.37, 3.87, 3.5], [2.5, 6.72, 5.85], [7.13, 7.4, 6.41], [1.41, 6.36, 7.95], [4.56, 9.09, 1.01], [8.53, 7.98, 4.14], [5.52, 2.19, 3.38], [10.76, 7.75, 2.53]], "P": [[8.58, 8.56, 7.64], [8.7, 8.41, 2.0], [1.38, 4.37, 2.94], [10.31, 5.43, 7.73], [5.18, 2.16, 9.78], [5.82, 5.54, 7.0], [2.72, 8.22, 7.43], [6.44, 8.69, 4.73], [2.21, 2.56, 0.06], [3.61, 7.49, 2.25], [0.75, 7.34, 4.54], [7.69, 0.45, 9.49], [0.1, 10.61, 9.66], [7.08, 2.76, 7.06], [6.01, 5.77, 3.05], [0.97, 9.88, 2.16]]}}, "density": {"method": "The volume that VASP's r²SCAN gave after the learned potential's quench.", "known_error": "Against 31 measured amorphous metals it was 3% high on average, and its root-mean-square error in a change was 9%.", "g_per_cm3": 11.0}, "resistivity": {"method": "Calculated by the Kubo–Greenwood formula, in r²SCAN without spin, by our plane-wave PAW DFT code, at 500 eV on a shifted 3×3×3 mesh. The formula's delta function is broadened to a half-width of 0.1 eV at 1/e of its height. The conductivity is averaged over the axes. The structure is VASP's relaxed one, with no thermal motion, so the temperature enters only by the Fermi function. Spin–orbit coupling, localisation beyond the cell, and a real sample's impurities, voids and surfaces are left out.", "known_error": "It narrowly missed our bar on 93 measured amorphous metals with under 40% of Mn, Fe and Co. It was about 10% low on average, and the root-mean-square error of the logarithm was 26% (32% among films), against 53% for one constant. By a split made afterwards, the 71 that are based on transition metals give 21% against 28%, with 83% of clearly different pairs in the right order, where our bar is 85%. All ten that measure over 300 µΩ cm came out at 0.4 to 0.7 of that. Only one of the 93 held nitrogen, and none was a boride or phosphide of an early transition metal.", "at_300_k_microohm_cm": 176.0, "at_other_broadenings_microohm_cm": {"0.05 eV": 202.0, "0.2 eV": 169.0, "0.4 eV": 168.0}, "notes_on_the_results": {"cautions": ["Among the checked alloys that were calculated at 100 to 200 µΩ cm, one constant did as well as this method (22%), so a small difference from another such alloy may not be real."]}}, "density_of_states": {"method": "Our sums over the same levels, in r²SCAN without spin, by our plane-wave PAW DFT code, each broadened by exp(−x²/s²) with s = 0.15 eV, and counting both spins.", "known_error": "It wasn't checked against measurements. A measured Sommerfeld coefficient is larger than the bare one, by the electrons' coupling to vibrations and spins.", "at_the_fermi_level_per_ev_and_atom": 0.53}, "run_times": ["r²SCAN ground state and Kubo–Greenwood sums in our DFT code (100 atoms): 200 s on 16 vCPUs (AMD EPYC)."]}